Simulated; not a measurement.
{"formula": "GdTiO3Cl", "space_group": "C2/m", "property": "effective masses", "method": {"name": "r²SCAN without spin–orbit coupling or phonons, as the bare bands' conductivity masses, averaged over each edge's carriers at 300 K", "program": "The DFT code and BoltzTraP2 26.3.1"}, "notes": ["A carrier's mass is the harmonic mean over directions.", "The distance to the next band is the least at one k-point, among the states within 0.1 eV of the edge.", "The masses are averaged over magnetic domains.", "Spin–orbit coupling on its heavy atoms can change the masses markedly.", "The moments are held in their order, which a real crystal may have lost at 300 K. Another order, even of nearly the same energy, can halve or double a heavy mass.", "Values are capped at 50 mₑ. A heavier mass is only rough, and the interpolation's noise can make it far too light.", "The remaining notes are on the crystal's structure and ground state.", "In a wide-gap oxide of Ti, V, Nb, Ta, Mo or W, the gap in r²SCAN is typically 0 to 15% below the measured edge of absorption, by our tests.", "r²SCAN can choose the wrong magnetic order, or give one to a crystal that really has none."], "caution": "Some of these results are doubtful; see the notes after them.", "values": {"electron_mass_mₑ": 6.6, "electron_masses_by_direction_mₑ": {"along b": 2.4, "along a": 27, "normal to the ab plane": "over 50"}, "electron_density_of_states_mass_mₑ": 9.6, "effective_density_of_conduction_states_at_300_K_per_cm3": 7.5e+20, "distance_to_the_next_conduction_band_of_its_spin_eV": 0.17, "hole_mass_mₑ": 4.7, "hole_masses_by_direction_mₑ": {"at 15° from [10−1]": 3.6, "along b": 5.7, "at 13° from [101]": 5.7}, "hole_density_of_states_mass_mₑ": 8.0, "effective_density_of_valence_states_at_300_K_per_cm3": 5.7e+20, "distance_to_the_next_valence_band_of_its_spin_eV": 0.0}, "structure": {"cell": {"a": 9.748, "b": 3.916, "c": 10.017, "beta": 106.73}, "sites": [["Gd", "4i", 0.2207, 0, 0.2048], ["Ti", "4i", 0.3799, 0, 0.5671], ["O", "4i", 0.1678, 0, 0.4378], ["O", "4i", 0.35, 0, 0.7428], ["O", "4i", 0.4228, 0, 0.3781], ["Cl", "4i", 0.1121, 0, 0.9033]], "relaxed_in": "r²SCAN", "starting_structure": "a calculated one from the Materials Project"}, "ground_state": {"method": "r²SCAN", "program": "dft", "energy_above_hull_meV_per_atom": 0, "magnetic_order": "antiferromagnetic", "kind_of_order_is_decided_in_this_method": false}, "notes_on_the_results": {"notes": ["Electrons: 2.41 mₑ along b, 27.4 along a and 2300 normal to the ab plane, with a harmonic mean of 6.65. Their density-of-states mass, with all bands and valleys, is 9.64 mₑ. At the edge's own wavevector, the next band of its spin lies 0.31 eV higher. Among the states within 0.1 eV of the edge, that vertical distance falls to about 0.17 eV.", "The magnetic cell is twice as large as the crystal's primitive cell. That folds the bands, so the next band can be the same one, brought from another wavevector.", "The remaining notes are on the crystal's structure and ground state.", "The magnetic order is undecided, since the lowest states are too close to rank with confidence.", "The gap depends on the order: in r²SCAN and on the same k-points, another state, with a net moment of 7.0 μB per formula unit, has a gap that is 0.07 eV narrower."], "on_the_method": {"known_error": "We have no test on magnets or on bands as narrow as its electrons' and holes', whose masses depend strongly on the functional, and whose real carriers often hop as small polarons."}}, "run_times": {"this_property": ["r²SCAN single point with band energies, 6 runs (24 atoms, 120 k-points, spin-polarised): from 61 s (bands at 82 k-points) to 3.1 min (bands at 320 k-points) on 16 vCPUs, summing to 13 min.", "BoltzTraP2, band interpolation and Boltzmann transport (24 atoms, 24 bands, 612 irreducible k-points): 21 s on 4 vCPUs (AMD EPYC).", "Together these used 3.4 vCPU-hours."]}}